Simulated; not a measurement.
{"formula": "Mn(SO2)2(AsF6)2", "space_group": "Fdd2", "property": "band gap", "method": {"name": "HSE06, without phonons or spin–orbit coupling", "program": "dft", "known_error": "We have no test on such salts of divalent manganese, and in our tests on ten ionic halides without moments, to which it gave 4 to 6 eV, HSE06 was 1.1 to 2.6 eV narrower than the measured band gap."}, "notes": ["Excitations within a partly filled d shell can absorb light far below this gap.", "The remaining notes are on the crystal's structure and ground state.", "r²SCAN+U can choose the wrong magnetic order, or give one to a crystal that really has none."], "structure": {"cell": {"a": 15.06, "b": 18.086, "c": 9.063}, "sites": [["Mn", "8a", 0, 0, 0.0061], ["As", "16b", 0.0893, 0.1927, 0.946], ["S", "16b", 0.0943, 0.1536, 0.4628], ["O", "16b", 0.0649, 0.1054, 0.3477], ["O", "16b", 0.0871, 0.4571, 0.6728], ["F", "16b", 0.0033, 0.2031, 0.0699], ["F", "16b", 0.0168, 0.1834, 0.802], ["F", "16b", 0.0708, 0.4278, 0.0846], ["F", "16b", 0.0838, 0.0951, 0.9812], ["F", "16b", 0.0854, 0.4486, 0.3491], ["F", "16b", 0.0964, 0.2873, 0.9234]], "relaxed_in": "r²SCAN+U (U = 1.7 eV on Mn)", "starting_structure": "a measured one from the Crystallography Open Database"}, "values": {"band_gap_eV": 4.29, "gap_type": "direct", "valence_top_at": "Γ", "conduction_bottom_at": "Γ", "least_direct_gap_eV": 4.29, "sizes_of_the_largest_moments_within_atomic_spheres_μB": {"Mn": 4.3}}, "ground_state": {"method": "r²SCAN+U", "program": "dft", "energy_above_hull_meV_per_atom": 27, "band_gap_eV": 3.02, "magnetic_order": "antiferromagnetic"}, "run_times": {"this_property": ["HSE06 single point with band energies (42 atoms, 12 k-points, bands at 3 k-points, spin-polarised): 2.2 min on 32 vCPUs (AMD EPYC)."]}}